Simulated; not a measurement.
{"film": "amorphous InGaZnO₄", "guest": "Cs", "method": "Plane-wave PAW DFT in our DFT code, at Γ, in fixed periodic cells with one added atom of the guest. Many starts were proposed by a learned potential, and r²SCAN found every structure here, with a cutoff of 330 eV, coarse grids and a held total spin. Energies are single points at those structures, with a free spin and the program's search for lower electronic states, in r²SCAN, r²SCAN+rVV10 and PBEsol at 570 eV, and in HSE06 and DD-PBE0 at 510 eV. (The cutoffs are smooth, and the program's warnings quote their upper ends, 10% higher.) Another method may prefer another site, spin or path than r²SCAN's. DD-PBE0 is PBE0 with 1/ε∞ of exact exchange, here 0.25. A full shell with a wide gap was tested for a magnetic state only in r²SCAN. There is no spin–orbit coupling, and no thermal or zero-point term. A cell's highest filled and lowest empty Kohn–Sham levels are given where they lie at the guest, shifted for its images, which can put them outside the gap.", "cells": "The film is modelled by 6 periodic cells, with no surface, which were chosen from 8 for a low energy and a wide gap. First the learned potential PET-MAD-S 1.6 quenched them from the melt at a median rate of about 60 K/ps, with springs to keep hot anions from pairing. r²SCAN, in an earlier build of our DFT code, then aged each by keeping whichever of over 100 local disturbances lowered it, and r²SCAN+rVV10 relaxed it to zero stress. This record uses 3 of them.", "check_against_measurements": "We found no measured energy of solution or charge level to check these against. Ten ions' bonds in silica, two silicate glasses and As₂Se₃ were a mean of 3.7% from those in X-ray absorption, and mostly too long, which missed our mark of 3%. The measured ions have compensating charges nearby, which these lack, and six are in a glass of another composition.", "known_errors": "Cells scatter by a median 0.14 eV, and in 10 trials another seed's first search moved the stablest energy by a mean of 0.15 eV (each about 6% of a typical one), and at worst by 0.65 eV. In cells four times as large, 9 energies at charge +1 moved by a mean of 0.02 eV (about 1%), 16 at +2 by 0.10 eV (2%), and 10 at higher charges by 0.25 eV (5%), and at worst by 0.53 eV. About a tenth of charged sites have a potential that is centred away from the guest, and can be further off. VASP's r²SCAN, at the same structures, differed from 21 energies of solution by a mean of 0.04 eV (1.5%). A search twice as hard found a site over 0.1 eV lower for 16 of 81 charges, and ended that much higher for 3. Real films have rarer and deeper sites, and other defects, than a few small cells do, and their density may differ.", "film_alone": {"atoms_in_a_cell": {"Ga": 15, "In": 15, "O": 60, "Zn": 15}, "density_g_per_cm3": 6.12, "r²SCAN_permittivity_at_Γ_as_a_median_of_three_cells": {"static": 12.6, "optical": 3.97}, "gap_at_Γ_eV": {"r²SCAN": 1.51, "r²SCAN+rVV10": 1.47, "PBEsol": 0.96, "HSE06": 2.66, "DD-PBE0": 3.38}}, "definitions": "An energy of solution is that of moving one atom from its own crystal (bcc Cs, relaxed in each semilocal method on a dense mesh), or from the vacuum, to the lowest site found in a cell. Any electrons go to or from the middle of that method's gap. A real contact sets another Fermi level, and each eV higher adds the charge × 1 eV, so a negative energy needn't mean that the metal dissolves. A charge is the whole cell's, and needn't be the guest's oxidation state. Its images are corrected by Kumagai and Oba's scheme. Charges from 0 to +1 were tried. A learned potential relaxed over 100 starts in a cell, in its voids and its bonds, and at each charge r²SCAN relaxed the lowest few and some others. The guest replaces no atom, so a slow reaction with the film could end lower. A charge has values only if r²SCAN leaves no loose electron, hole or spin in the film in at least half of the cells, though the film's own bonds may take up or give a pair of electrons. A level under 0 or over the gap lies in a band. Two of the film's atoms count as bonded up to 0.33 Å over their covalent radii's sum, unless both are Si, Ge, B or P and they share two or more N, O or C neighbours. A bond is listed as broken or made only if their distance also changes by over 0.5 Å, and a metal's contacts with metals, Si or Ge aren't listed.", "stablest_charge_at_mid-gap": {"r²SCAN": "+1", "r²SCAN+rVV10": "+1", "PBEsol": "+1", "HSE06": "+1", "DD-PBE0": "+1"}, "its_mean_energy_of_solution_eV": {"from_its_crystal": {"r²SCAN+rVV10": -1.72, "PBEsol": -1.41}, "from_the_free_atom": {"r²SCAN+rVV10": -2.49, "PBEsol": -2.19, "HSE06": -1.62, "DD-PBE0": -1.7}}, "references'_moments_μB": {"the_free_atom": 1.0}, "methods_agree_on": {"the_sign_from_its_crystal": true, "the_sign_from_the_free_atom": true}, "by_charge": {"+1": {"mean_from_its_crystal_eV": {"r²SCAN+rVV10": -1.72, "PBEsol": -1.41}, "mean_from_the_free_atom_eV": {"r²SCAN+rVV10": -2.49, "PBEsol": -2.19, "HSE06": -1.62, "DD-PBE0": -1.7}, "r²SCAN_lowest_sites": {"cell 1": {"from_its_crystal_eV": -1.27, "charge_correction_in_that_eV": 0.29, "film's_bonds_changed": {"broken": {"Ga–O": 3, "In–O": 6, "Zn–O": 3}, "made": {"Ga–O": 2, "In–O": 7, "Zn–O": 3}}, "neighbours_Å": "O 2.79, O 2.82, O 2.85, O 2.90, O 2.94, O 3.04, O 3.19, O 3.61", "guest's_Bader_charge_e": 0.83, "cell's_moment_μB": 0, "atoms_within_3.6_Å_of_the_guest_xyz": "O 2.02 -1.81 -0.66; O -1.88 0.47 2.05; O 2.01 1.55 -1.28; O -0.69 1.19 -2.55; O -0.86 2.66 0.92; O -0.94 -2.15 -1.94; O -0.99 -2.17 2.12; Ga -2.50 -1.26 1.56; In 0.26 2.05 2.60; Ga 0.94 -2.62 -1.93; O -3.07 -1.66 -0.12; Ga -2.64 2.00 1.12; Ga 0.85 2.20 -2.59; In 3.00 -0.31 -1.86"}, "cell 2": {"charge_correction_in_that_eV": 0.24, "film's_bonds_changed": {"broken": {"Ga–O": 1, "In–O": 6, "Zn–O": 5}, "made": {"Ga–O": 2, "In–O": 8, "Zn–O": 4}}, "neighbours_Å": "O 2.73, O 2.81, O 2.85, O 3.09, O 3.11, O 3.13, O 3.16, Ga 3.17, Zn 3.33, Zn 3.38, O 3.39", "guest's_Bader_charge_e": 0.83, "cell's_moment_μB": 0, "atoms_within_3.6_Å_of_the_guest_xyz": "O 0.57 0.98 -2.48; O 2.13 1.54 0.99; O 0.08 -2.48 1.42; O -2.41 -1.93 -0.12; O -1.77 -0.84 -2.42; O 1.26 -2.43 -1.54; O -3.03 0.67 0.56; Ga -2.87 0.07 -1.34; Ga 1.72 0.92 2.67; Zn -2.17 0.84 2.38; Zn 2.90 -1.40 -1.02; O -0.07 1.34 3.12; Ga 1.00 -3.32 0.07; Ga -1.74 -2.64 1.43"}, "cell 3": {"from_its_crystal_eV": -1.63, "charge_correction_in_that_eV": 0.22, "film's_bonds_changed": {"broken": {"Ga–O": 1, "In–O": 1, "Zn–O": 2}, "made": {"Ga–O": 1}}, "neighbours_Å": "O 2.77, O 2.77, O 2.87, O 3.02, O 3.04, Zn 3.05, O 3.09, O 3.10, Zn 3.19, O 3.21, O 3.34, O 3.38", "guest's_Bader_charge_e": 0.82, "cell's_moment_μB": 0, "atoms_within_3.6_Å_of_the_guest_xyz": "O 1.58 2.27 -0.14; O -2.00 -0.06 1.92; O 1.30 -0.20 -2.55; O 2.93 -0.73 -0.20; O 0.54 -2.90 -0.71; Zn 1.49 1.66 -2.09; O -2.15 -2.01 -0.95; O -0.98 -2.32 1.81; Ga -2.57 -1.55 0.84; Zn -0.60 -2.36 -2.05; O -0.83 3.03 0.71; O 0.51 0.89 3.18; In 0.85 2.64 1.93; O -1.98 0.93 -2.58; Ga 2.73 -1.18 -1.99"}}}}, "charges_with_no_value": {"0": "In r²SCAN an electron lies in the film, away from the guest, in most or all of the cells."}, "run_times": ["the guest's starting places, by geometry alone, 3 runs: 6 to 7 s each on 4 vCPUs (AMD EPYC).", "relaxations with a learned potential, and not DFT, 12 runs (106 atoms): 4 to 26 s each on one shared H100.", "relaxations at each charge, in r²SCAN at the searches' cutoff, in our DFT code, 3 runs (106 atoms): 339 to 608 s each on 8 vCPUs (AMD EPYC).", "single points in r²SCAN, then r²SCAN+rVV10, then PBEsol, with the search for lower states, in our DFT code, 6 runs (105 to 106 atoms): 70 to 224 s each on 8 vCPUs (AMD EPYC, AMD EPYC 9755, Intel Xeon).", "single points in HSE06, then DD-PBE0, with the search for lower states, in our DFT code, 3 runs (105 atoms): 19 to 26 s each on one H200.", "relaxations at each charge, in r²SCAN at the searches' cutoff, in our DFT code, 3 runs: 1 to 3 s each on 4 vCPUs (AMD EPYC, Intel Xeon).", "single points in HSE06, then DD-PBE0, with the search for lower states, in our DFT code, 2 runs (106 atoms): 322 to 456 s each on 16 vCPUs (AMD EPYC, Intel Xeon).", "relaxations of the film with the guest taken out, in r²SCAN at the searches' cutoff, in our DFT code, 3 runs (105 atoms): 46 to 54 s each on 4 vCPUs (AMD EPYC, AMD EPYC 9755, Intel Xeon).", "single points in r²SCAN, with the search for lower states, in our DFT code, 3 runs (105 atoms): 38 to 73 s each on 8 vCPUs (AMD EPYC, Intel Xeon, Intel Xeon 6975P-C).", "single points in HSE06, then DD-PBE0, with the search for lower states, in our DFT code (106 atoms): 31 s on one H100.", "the free atom in r²SCAN, in our DFT code (1 atoms): 30 s on 8 vCPUs (AMD EPYC).", "the free atom in r²SCAN+rVV10, in our DFT code (1 atoms): 37 s on 8 vCPUs (AMD EPYC).", "the free atom in PBEsol, in our DFT code (1 atoms): 22 s on 8 vCPUs (AMD EPYC).", "the free atom in HSE06, in our DFT code (1 atoms): 32 s on 8 vCPUs (AMD EPYC).", "the free atom in DD-PBE0, in our DFT code (1 atoms): 50 s on 8 vCPUs (AMD EPYC).", "the guest's own crystal, relaxed in r²SCAN, in our DFT code (1 atoms): 26 s on 8 vCPUs (AMD EPYC).", "the guest's own crystal, relaxed in r²SCAN+rVV10, in our DFT code (1 atoms): 19 s on 8 vCPUs (AMD EPYC).", "the guest's own crystal, relaxed in PBEsol, in our DFT code (1 atoms): 12 s on 8 vCPUs (AMD EPYC)."]}